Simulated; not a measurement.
{"formula": "In2O3", "space_group": "Pbcn", "property": "infrared spectrum", "method": {"name": "r²SCAN, from the harmonic vibrations at Γ and the Born charges", "program": "dft", "known_error": "In our tests of r²SCAN on 200 measured infrared and Raman lines of 41 crystals, half of the frequencies were within 1.6% and nine in ten within 7%, soft ones worst, but no intensity was compared with a measurement."}, "notes": ["By symmetry, the optical modes are 7Ag + 8B1g + 7B2g + 8B3g, seen in Raman spectra alone; 7B1u + 6B2u + 7B3u, seen in infrared spectra alone; and 7Au, seen in neither.", "The lines are at their harmonic, transverse frequencies. Stability away from Γ wasn't calculated. Only some are described one by one, mostly the strongest. Intensities are areas, averaged over directions and for a mole of the formula as it's written. A relative one has the largest as 100, and is null where symmetry forbids the line. Brackets give the direction of the field that is absorbed. Only the main shares of the kinetic energy are given. A line with no motion named may still stretch bonds.", "The remaining notes are on the crystal's structure and ground state.", "The gap of an oxide of Zn, Cd, In or tetravalent Sn in r²SCAN is often half the real one."], "caution": "Some of these results are doubtful; see the notes after them.", "values": {"infrared_active_lines": 20, "strongest_line_cm-1": 316, "its_intensity_km_per_mol": 522, "total_intensity_km_per_mol": 3422, "highest_polar_longitudinal_frequency_cm-1": 608, "lines": [{"frequency_cm-1": 96, "symmetry": "B3u (∥ a)", "relative_intensity": 2, "raman_active": false, "kinetic_energy": "In 87%"}, {"frequency_cm-1": 268, "symmetry": "B3u (∥ a)", "relative_intensity": 97, "raman_active": false, "kinetic_energy": "O 83%, In 17%"}, {"frequency_cm-1": 280, "symmetry": "B1u (∥ c)", "relative_intensity": 58, "raman_active": false, "kinetic_energy": "O 92%"}, {"frequency_cm-1": 316, "symmetry": "B2u (∥ b)", "relative_intensity": 100, "raman_active": false, "kinetic_energy": "O 80%, In 20%"}, {"frequency_cm-1": 328, "symmetry": "B1u (∥ c)", "relative_intensity": 70, "raman_active": false, "kinetic_energy": "O 77%, In 23%"}, {"frequency_cm-1": 395, "symmetry": "B3u (∥ a)", "relative_intensity": 94, "raman_active": false, "kinetic_energy": "O 92%", "motion": "stretches In–O"}, {"frequency_cm-1": 428, "symmetry": "B2u (∥ b)", "relative_intensity": 97, "raman_active": false, "kinetic_energy": "O 92%", "motion": "stretches In–O"}, {"frequency_cm-1": 430, "symmetry": "B1u (∥ c)", "relative_intensity": 55, "raman_active": false, "kinetic_energy": "O 94%", "motion": "stretches In–O"}, {"frequency_cm-1": 545, "symmetry": "B1u (∥ c)", "relative_intensity": 20, "raman_active": false, "kinetic_energy": "O 94%", "motion": "stretches In–O"}, {"frequency_cm-1": 619, "symmetry": "B1g", "relative_intensity": null, "raman_active": true, "kinetic_energy": "O 98%", "motion": "stretches In–O"}], "all_absorbing_lines_cm-1": [96, 106, 161, 170, 179, 259, 268, 280, 316, 328, 330, 395, 410, 428, 430, 479, 485, 509, 545, 566], "their_relative_intensities": [2, 2, 1, 2, 1, 6, 97, 58, 100, 70, 17, 94, 10, 97, 55, 16, 6, 0, 20, 0]}, "structure": {"cell": {"a": 7.974, "b": 5.516, "c": 5.611}, "sites": [["In", "8d", 0.1146, 0.2475, 0.0288], ["O", "4c", 0, 0.9573, 0.25], ["O", "8d", 0.1508, 0.3904, 0.3955]], "relaxed_in": "r²SCAN", "starting_structure": "a calculated one from the Materials Project"}, "ground_state": {"method": "r²SCAN", "program": "dft", "energy_above_hull_meV_per_atom": 39, "magnetic_order": "none"}, "notes_on_the_results": {"notes": ["The second strongest line, at 268 cm⁻¹, is 97% as strong as the strongest, so a small error could make them change places.", "The Born charges, as means over directions and each element's atoms, are 3.38 for In and −2.26 for O.", "The remaining notes are on the crystal's structure and ground state.", "The crystal lies 39 meV per atom above another structure of this formula, a measured one (COD 2310009) in space group Ia-3."]}, "run_times": {"this_property": ["r²SCAN DFPT Γ-point phonons, permittivity and Born charges with their ground state (20 atoms, 72 k-points, 800-point k-mesh for the field's response in a reduced basis): 11 min on 16 vCPUs (AMD EPYC)."]}}